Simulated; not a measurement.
{"material": "amorphous Hf₆₅Al₂₀Si₁₅ oxynitride with 50% N", "nominal_atomic_percent": {"Al": 7.94, "Hf": 25.79, "N": 30.16, "O": 30.16, "Si": 5.95}, "how_its_cells_were_made": "The learned potential PET-MAD-S 1.6 cooled 6 melts of about 99 atoms (starting temperature 4400 to 4500 K) at 96 to 98 K/ps, with its pressure corrected to DFT's, to 45% of their starting temperature, and then to 300 K in a few ps. VASP, in r²SCAN+rVV10 without spin, then relaxed each glass's atoms and volume at 0 K. Springs kept the hot anions from pairing. So fast a quench leaves more disorder than a real glass has, and the composition may really crystallise or unmix.", "cell": "Number 2 of 6. One cell's values scatter about the glass's.", "atoms_in_the_cell": {"Al": 8, "Hf": 25, "N": 30, "O": 29, "Si": 6}, "structure": {"method": "A learned potential's quench, last relaxed in r²SCAN+rVV10 by our DFT code.", "cubic_cell_side_angstrom": 10.716, "positions_angstrom": {"Al": [[6.28, 2.38, 9.98], [10.27, 2.77, 2.63], [3.48, 3.04, 0.26], [8.37, 0.88, 1.22], [2.91, 5.16, 9.25], [0.24, 9.29, 9.17], [4.85, 7.67, 8.39], [5.94, 9.94, 10.07]], "Hf": [[1.36, 0.33, 6.02], [10.21, 5.91, 8.78], [1.09, 1.9, 9.41], [10.54, 3.05, 5.94], [2.77, 10.46, 0.72], [2.74, 2.61, 3.37], [8.56, 0.08, 5.63], [0.19, 10.38, 3.32], [5.3, 0.83, 7.08], [8.42, 0.73, 9.03], [5.76, 8.52, 5.15], [7.96, 4.01, 7.64], [5.86, 10.08, 2.44], [0.95, 5.25, 3.91], [8.66, 7.92, 3.78], [2.79, 3.02, 7.14], [0.61, 7.88, 1.14], [2.83, 8.14, 3.46], [6.12, 6.27, 2.55], [8.18, 8.1, 8.12], [0.51, 7.98, 5.83], [8.04, 8.22, 0.68], [6.02, 2.98, 4.86], [3.69, 5.65, 5.49], [6.45, 5.68, 9.65]], "N": [[1.58, 6.45, 2.26], [3.37, 4.73, 3.43], [6.12, 0.79, 8.97], [5.13, 6.97, 6.69], [8.05, 6.06, 3.24], [8.09, 2.18, 10.56], [1.19, 9.5, 7.54], [6.45, 8.22, 9.34], [5.27, 2.9, 0.64], [1.74, 3.67, 5.33], [9.64, 3.8, 4.11], [2.17, 6.81, 5.06], [0.96, 2.02, 7.43], [3.26, 0.59, 6.98], [10.24, 1.11, 5.26], [4.73, 10.05, 0.77], [7.66, 10.17, 0.24], [6.81, 4.6, 5.92], [9.87, 9.28, 4.9], [2.79, 3.23, 9.27], [6.78, 8.24, 2.45], [9.56, 7.92, 9.74], [8.65, 4.8, 9.71], [1.68, 9.31, 2.2], [7.52, 6.13, 7.92], [9.63, 8.57, 2.02], [4.76, 2.05, 3.39], [6.74, 3.82, 2.98], [9.88, 1.04, 2.22], [2.44, 0.39, 9.58]], "O": [[7.27, 9.79, 4.35], [6.28, 3.75, 8.84], [6.86, 1.42, 5.71], [9.12, 3.91, 1.67], [8.48, 10.01, 7.5], [1.1, 3.57, 2.56], [10.34, 6.7, 4.48], [4.62, 2.76, 6.28], [10.02, 7.3, 7.29], [4.09, 6.94, 1.91], [3.1, 5.04, 7.37], [4.47, 9.38, 3.78], [1.46, 8.87, 10.38], [10.28, 0.22, 9.54], [1.78, 0.96, 3.96], [8.67, 2.09, 7.59], [6.91, 1.2, 2.22], [5.75, 9.72, 6.67], [6.95, 6.29, 0.69], [1.79, 9.33, 4.84], [4.46, 6.16, 9.36], [1.3, 5.92, 9.42], [3.82, 9.03, 8.56], [7.51, 7.47, 5.7], [5.06, 6.74, 4.26], [9.91, 4.54, 7.24], [10.64, 3.11, 10.49], [3.13, 4.77, 0.6], [2.68, 1.78, 1.29]], "Si": [[3.08, 5.64, 1.98], [8.36, 4.44, 3.16], [5.86, 2.54, 2.18], [2.71, 10.15, 8.21], [9.1, 3.56, 0.02], [6.65, 6.2, 6.43]]}}, "density": {"method": "The volume that VASP's r²SCAN+rVV10 gave after the learned potential's quench.", "known_error": "It was 4% from the measured density (root mean square) in 45 oxide glasses and dense films.", "g_per_cm3": 7.73}, "thermal_conductivity": {"method": "Calculated by the harmonic theory of Allen and Feldman, in r²SCAN+rVV10 without spin, by our plane-wave PAW DFT code. That relaxed the cell's atoms again at its volume, to 0.003 eV/Å, and found its force constants by perturbation theory, at 500 eV and Γ. They were interpolated to 4×4×4 wavevectors, with the long-ranged forces of the Born charges. A mode's diffusivity sums its couplings to the others by the heat flux, and we gave that sum's delta function a Gaussian's standard deviation of 1.3 meV, which is four spacings of the lower half of the modes. The modes have Bose–Einstein statistics, and the structure is frozen at every temperature. Anharmonicity, the long free paths of sound waves, any electrons' heat and a film's interfaces are left out.", "known_error": "It usually reads low, and it failed its check on films. For about 55 bulk oxide glasses at room temperature, it gave a median 0.8 of the measured value, and 0.65 to 1.1 for eight in ten. About a quarter of those were measured as diffusivities, which we multiplied by our own heat capacities. For 19 oxide and nitride films the median was 0.8 too, but that range was 0.5 to 1.6, and it predicted the changes between one laboratory's films no better than assuming none. In–Zn and In–Ga–Zn oxides read 0.45 to 0.75, and no oxide of Hf or Zr could be checked. Other temperatures are nearly unchecked, and the cold values can be much lower still, as Si₃N₄'s was at 100 K.", "at_300_k_w_per_m_k": 0.727, "along_x_y_and_z_at_300_k_w_per_m_k": [0.71, 0.782, 0.69], "by_temperature_w_per_m_k": {"100 K": 0.347, "150 K": 0.477, "200 K": 0.583, "250 K": 0.665, "300 K": 0.727, "400 K": 0.809, "500 K": 0.857, "600 K": 0.887}}, "dielectric_response": {"method": "Perturbation theory in r²SCAN+rVV10 by our DFT code, on a shifted 2×2×2 mesh, with the ions' part from the harmonic modes at Γ. One soft mode can dominate that part in a cell.", "known_error": "These weren't themselves checked against measurements. In 356 oxide cells both constants were a median 2% above those of a method in VASP, whose static constant erred by about 25% against measured oxides. That one was 1.6 to 1.8 times too high for five of nine films with much La or Zr, and only 0.4 to 0.6 of the four highest measured constants, those of Nb₂O₅, SrTa₂O₆, LaLuO₃ and a bismuth borate.", "electronic_dielectric_constant": 5.03, "static_dielectric_constant": 21.3, "mean_born_charges_e": {"Al": 2.93, "Hf": 4.69, "N": -2.95, "O": -2.51, "Si": 3.41}}, "run_times": ["r²SCAN+rVV10 relaxation, perturbation theory with a field and Allen–Feldman sums in our DFT code (98 atoms): 923 s on 16 vCPUs (AMD EPYC)."]}